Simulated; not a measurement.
{"formula": "Zr2AtBr5", "space_group": "Amm2", "property": "relaxed structure and formation energy", "method": {"name": "r²SCAN+rVV10", "program": "our DFT code", "known_error": "On crystals of molecules or chains in our tests, it missed measured formation enthalpies by 0.07 eV per atom and volumes by 3% on average."}, "notes": ["A learned potential took the relaxation's first steps, and DFT finished it. No distortion of lower symmetry was looked for, except any that an order of spins or orbitals brings, so the crystal may be unstable against one.", "The values with spin–orbit coupling rest on a further run, with no atom moved. All the others leave it out. In our tests on six compounds, our DFT code and VASP differed by 0.01 eV per atom on average in the coupling's effect on the formation energy.", "The hull is built from a list of measured and predicted phases of these elements, in the same method. Most of those were relaxed by a learned potential and then loosely by DFT, which in a few left the potential's cell as it was.", "A label such as Br1 counts that element's sites, in the structure's order.", "Our list of phases has no other structure of this formula, so none was compared.", "Nearly all the compounds of At from which the hull is built are copies of like elements' compounds, so a missing competing phase is likelier than usual.", "Spin–orbit coupling, left out unless a result names it, is strong in At. In our r²SCAN tests it raised four astatides' formation energies by 0.2 eV per At atom, lowered KAtF₄'s by as much, and narrowed the astatides' gaps by up to 0.9 eV.", "Astatine has no stable isotope, so this crystal is radioactive."], "caution": "Some of these results are doubtful; see the notes after them.", "values": {"formation_energy_eV_per_atom": -1.455, "energy_above_hull_meV_per_atom": 7, "band_gap_eV": 0.24, "gap_is_direct": false, "least_direct_gap_eV": 0.45, "density_g_per_cm3": 5.0, "volume_Å3_per_atom": 32.91, "magnetic_order": "none", "formation_energy_with_spin_orbit_eV_per_atom": -1.429, "band_gap_with_spin_orbit_eV": 0.23, "least_direct_gap_with_spin_orbit_eV": 0.43, "dimensions_of_bonding": 1, "is_polar": true, "nearest_neighbours_Å": {"Zr–Br": 2.68, "Zr–At": 3.0}, "neighbours": {"Zr": "5 Br (2 at 2.68, 1 at 2.69 and 2 at 2.72 Å), 2 Zr at 2.99 and 3.32 Å and 1 At at 3.00 Å [ZrBr₅At octahedron, angles 86 to 95°]", "At": "2 Zr at 3.00 Å (67° apart)", "Br1": "2 Zr at 2.69 Å (67° apart)", "Br2": "2 Zr at 2.72 Å (75° apart)", "Br3": "2 Zr at 2.68 Å (68° apart)"}, "lowest_mixture_of_other_formulas": [{"formula": "ZrBr3", "space_group": "Pmmn", "share_of_atoms": 0.833, "formation_energy_eV_per_atom": -1.587}, {"formula": "ZrAt3", "space_group": "Pmmn", "share_of_atoms": 0.167, "formation_energy_eV_per_atom": -0.836, "structure_is_by_analogy": true}], "energy_above_that_mixture_meV_per_atom": 7}, "structure": {"cell": {"a": 6.309, "b": 11.714, "c": 7.123}, "sites": [["Zr", "4c", 0.2629, 0, 0], ["At", "2a", 0, 0, 0.3512], ["Br", "2b", 0.5, 0, 0.6854], ["Br", "4d", 0, 0.1585, 0.8453], ["Br", "4e", 0.5, 0.168, 0.1443]], "relaxed_in": "r²SCAN+rVV10", "before_relaxation": {"source": "a guess, made by putting other elements into another crystal's structure, with its cell estimated from like compounds, by learned potentials and a fit to DFT's volumes", "space_group": "Amm2", "cell": {"a": 6.357, "b": 12.346, "c": 7.413}, "sites": [["Zr", "4c", 0.2418, 0, 0], ["At", "2a", 0, 0, 0.3468], ["Br", "2b", 0.5, 0, 0.7058], ["Br", "4d", 0, 0.1549, 0.8486], ["Br", "4e", 0.5, 0.1549, 0.1411]]}}, "notes_on_the_results": {"notes": ["With a gap as narrow as this crystal's, r²SCAN+rVV10 can put the wrong valley lowest, as it does in Ge.", "Through its 5 Br, Zr shares a face with 1 Zr, and an edge with 1 Zr. That count leaves out At.", "The strongest bonds, judged by their lengths, form chains, and the shortest contact between those is Br–Br at 3.90 Å.", "Without a learned potential's first steps, DFT ends in a similar structure, which isn't clearly lower.", "The formation energy is relative to ω-Zr (lower in r²SCAN+rVV10 than its usual form), solid At₂ (a calculated form, as the solid has never been made) and solid Br₂.", "The relaxed crystal is itself among the listed phases, one built by analogy with a form of Zr₂IBr₅.", "No lower state came from starting with parallel or opposed spins.", "The band gap is indirect, from the zone-boundary point k = (0.5, 0.5, 0.5) to the zone-boundary point k = (0, 0.5, 0.5). The least direct gap lies at the zone-boundary point k = (0.5, 0.5, 0.5). Here k is in the reciprocal axes of the conventional cell.", "Spin–orbit coupling changes the gap by at most a third, and on average narrows the direct gaps by under a third of the least one, so the bands are taken not to be inverted by it.", "In r²SCAN+rVV10, a gap as narrow as this crystal's is often half the real one, or less."]}, "run_times": {"relaxation_and_ground_state": ["The learned potential PET-MAD, first guess at the structure, which DFT may not use (8 atoms): 22 s on 4 vCPUs (Intel Xeon).", "Our DFT code, r²SCAN+rVV10 single point, 12 runs (8 atoms): from 7 s (48 k-points, light settings) to 83 s (48 k-points, spin-polarised, light settings) on 4 vCPUs, summing to 6.5 min.", "Our DFT code, r²SCAN+rVV10 relaxation, 4 runs (8 atoms): from 40 s (72 k-points, 6 steps) to 2.5 min (72 k-points, 17 steps) on 16 vCPUs (Intel Xeon), summing to 6.2 min.", "Our DFT code, r²SCAN+rVV10 relaxation, 2 runs (8 atoms, 36 k-points): 70 s (8 steps) and 2.3 min (6 steps) on 4 vCPUs.", "Our DFT code, r²SCAN+rVV10 single point with band energies (8 atoms, 96 k-points, bands at 101 k-points): 16 s on 16 vCPUs (Intel Xeon).", "Our DFT code, r²SCAN+rVV10 single point with band energies (8 atoms, 96 k-points, bands at 40 k-points): 26 s on 4 vCPUs (AMD EPYC).", "Our DFT code, r²SCAN+rVV10+SOC single point with band energies, 2 runs (8 atoms, 48 k-points): 19 s (bands at 11 k-points) and 85 s (with a search for the band edges over many further k-points) on 16 vCPUs (AMD EPYC).", "Together these used 2.9 vCPU-hours."]}}